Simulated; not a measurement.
{"formula": "TiCoSi", "space_group": "Pnma", "property": "electric field gradients and quadrupole couplings", "method": {"name": "r²SCAN", "program": "dft", "known_error": "In our tests on 74 crystals, none a known magnet or with a U, 83 quadrupole couplings lay typically 10% from the measured ones, but small ones can be far off, and in four salts with nearly degenerate d orbitals Fe's Mössbauer splittings were mostly 1.6 to 3 times too large."}, "notes": ["The gradients are for atoms at rest. Vzz is the tensor's principal value of largest size. A coupling is the size of eQVzz/h, for the isotope's tabulated quadrupole moment Q (Stone, IAEA, INDC(NDS)-0833, 2021).", "The gradients are those of the magnetic state, whose order, uneven filling of the orbitals or slight distortion can give a site a gradient or an asymmetry that the structure's symmetry forbids. Where it makes a site's atoms differ, the largest is given. An NQR line leaves out the hyperfine field of that order, which would split it.", "The remaining notes are on the crystal's structure and ground state.", "r²SCAN can give a metal moments that are too large, or that the real one lacks, and can choose the wrong order."], "caution": "Some of these results are doubtful; see the notes after them.", "values": {"sites": {"Ti": {"Vzz_1e21_V_per_m2": -2.1, "asymmetry": 0.43, "isotope": "49Ti", "quadrupole_coupling_size_MHz": 12.5, "highest_NQR_line_MHz": 2.64}, "Co": {"Vzz_1e21_V_per_m2": 2.62, "asymmetry": 0.81, "Vzz_axis": "at 84° to its shortest bond (to Si)", "isotope": "59Co", "quadrupole_coupling_size_MHz": 26.6, "highest_NQR_line_MHz": 5.3}, "Si": {"Vzz_1e21_V_per_m2": -1.42, "asymmetry": 0.5}}}, "structure": {"cell": {"a": 6.064, "b": 3.732, "c": 6.822}, "sites": [["Ti", "4c", 0.0109, 0.25, 0.1922], ["Co", "4c", 0.1498, 0.25, 0.5626], ["Si", "4c", 0.276, 0.25, 0.8856]], "relaxed_in": "r²SCAN", "starting_structure": "a calculated one from the Materials Project"}, "ground_state": {"method": "r²SCAN", "program": "dft", "energy_above_hull_meV_per_atom": 0, "magnetic_order": "ferromagnetic"}, "notes_on_the_results": {"notes": ["By Löwdin's projections, Co's d orbitals hold 7.97 electrons, and dxy + dx²−y² − (dxz + dyz)/2 − dz² is +0.05, with z along the axis of Vzz. These counts move charge from anions to cations, so they compare only between sites with like neighbours, and to about 0.03 electron. A positive imbalance makes Vzz more positive, but uneven p orbitals, which aren't counted, often outweigh it.", "At Ti and Si, a coarser mesh of k-points may change the gradient by up to a quarter, or by 0.04 × 10²¹ V/m² where it is small.", "Where the asymmetry is near 1, Vzz's sign and axis say little.", "The remaining notes are on the crystal's structure and ground state.", "Learned potentials relaxed some other structures of this formula and put them higher, and DFT didn't calculate them, so one may still be lower."]}, "run_times": {"this_property": ["r²SCAN single point with electric field gradients, 2 runs (12 atoms, spin-polarised): 72 s (588 k-points) and 2.2 min (1,232 k-points) on 16 vCPUs (AMD EPYC).", "r²SCAN single point (12 atoms, 588 k-points, spin-polarised): 94 s on 16 vCPUs (AMD EPYC).", "Together these used 79 vCPU-minutes."]}}